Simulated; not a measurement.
{"formula": "Y2Pd3Ge2", "space_group": "C2/m", "property": "electric field gradients and quadrupole couplings", "method": {"name": "r²SCAN", "program": "our DFT code", "known_error": "In our tests on 74 crystals, 83 quadrupole couplings of various elements lay typically 10% from the measured ones, and within 25% four times in five, though small ones can be far off."}, "notes": ["The gradients are for atoms at rest. Vzz is the tensor's principal value of largest size. A coupling is the size of eQVzz/h, for the isotope's tabulated quadrupole moment Q (Stone, IAEA, INDC(NDS)-0833, 2021). A site's number counts its element's sites in the structure's order."], "caution": "Some of these results are doubtful; see the notes after them.", "values": {"sites": {"Y": {"Vzz_1e21_V_per_m2": 3.63, "asymmetry": 0.5}, "Pd1": {"Vzz_1e21_V_per_m2": 7.38, "asymmetry": 0.92, "isotope": "105Pd", "quadrupole_coupling_size_MHz": 118, "highest_NQR_line_MHz": 31.6}, "Pd2": {"Vzz_1e21_V_per_m2": -3.93, "asymmetry": 0.67, "isotope": "105Pd", "quadrupole_coupling_size_MHz": 62.7, "highest_NQR_line_MHz": 17.5}, "Ge": {"Vzz_1e21_V_per_m2": -5.45, "asymmetry": 0.41, "Vzz_axis": "at 86° to its shortest bond (to Pd)", "isotope": "73Ge", "quadrupole_coupling_size_MHz": 25.8, "highest_NQR_line_MHz": 4.24}}}, "structure": {"cell": {"a": 10.266, "b": 3.979, "c": 6.972, "beta": 113.12}, "sites": [["Y", "4i", 0.3707, 0, 0.2369], ["Pd", "2a", 0, 0, 0], ["Pd", "4i", 0.1233, 0, 0.4349], ["Ge", "4i", 0.3445, 0, 0.7833]], "relaxed_in": "r²SCAN", "starting_structure": "a calculated one from the Alexandria database"}, "ground_state": {"method": "r²SCAN", "program": "our DFT code", "energy_above_hull_meV_per_atom": 67, "magnetic_order": "none"}, "notes_on_the_results": {"notes": ["By Löwdin's projections, Ge's p orbital along the axis of Vzz holds 1.13 electrons, and the two across it 1.00 each on average. These counts move charge from anions to cations, so they compare only between sites with like neighbours, and to about 0.03 electron. In our tests an imbalance of under 0.2 electron followed the gradient poorly.", "The gradient at Pd1 and Pd2 is what is left of large parts that cancel. In our repeats of gradients over 0.3 × 10²¹ V/m² that passed our other checks, our DFT code's and VASP's sizes differed by over a quarter at 3 of 36 sites of Pd and 12 of 55 of Pt.", "At Y, Pd1 and Pd2, a coarser mesh of k-points may change the gradient by up to a quarter, or by 0.04 × 10²¹ V/m² where it is small.", "Where the asymmetry is near 1, Vzz's sign and axis say little."]}, "run_times": {"this_property": ["Our DFT code, r²SCAN single point with electric field gradients, 2 runs (7 atoms): 11 s (1,470 k-points) and 18 s (3,159 k-points) on 16 vCPUs (AMD EPYC).", "Our DFT code, r²SCAN single point (7 atoms, 756 k-points): 16 s on 16 vCPUs (Intel Xeon).", "Together these used 12 vCPU-minutes."]}}